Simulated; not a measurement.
{"formula": "MgCd7O8", "space_group": "P3m1", "property": "point defect", "of": {"defect": "interstitial H"}, "method": {"name": "r²SCAN supercell at one k-point, searched from several starting structures in PBEsol, relaxed in VASP, given its energies by single points in our DFT code, corrected for its size, and set against HSE06's band edges", "program": "VASP 6.6.1 for the supercells' structures, with our DFT code for their energies, our DFT code for the band edges and the permittivity, and pydefect 0.10.1 for the correction", "known_error": "Hydrogen's levels were 0.07 eV from measured ones on average in eight semiconductors; formation energies were 0.5 eV off for Schottky and Frenkel pairs, nearly all in halides, and a like calculation of neutral oxygen vacancies was 0.8 eV off. All those tests but the oxygen vacancies' had VASP's energies for the supercells, and not our DFT code's. The cells weren't relaxed again in our DFT code, which would usually change the energies only slightly."}, "notes": ["Only its likeliest places were calculated, so a lower one may have been missed. Only the nearest neighbours are listed, so longer bonds may be left out.", "The remaining notes are on the crystal's structure and ground state.", "The gap of an oxide of Zn, Cd, In or tetravalent Sn in r²SCAN is often half the real one."], "caution": "Some of these results are doubtful; see the notes after them.", "values": {"host_band_gap_eV": 1.46, "stable_charges": [1, 0], "transition_levels": [{"charges": "+1/0", "above_valence_band_eV": 1.44, "below_conduction_band_eV": 0.02, "kind": "shallow donor"}], "formation_energy_with_fermi_level_at_valence_band_top_eV": {"+1": -1.3, "0": 0.13}, "formation_energy_with_fermi_level_in_mid_gap_eV": -0.58, "growth_for_these_energies": {"favours_the_defect": "most", "chemical_potentials_from_elements_at_0_K_eV": {"H": -0.71}, "in_equilibrium_with": ["H₂ gas at 1000 K and 1 bar"]}}, "structure": {"cell": {"a": 7.184, "c": 5.597}, "sites": [["Mg", "1a", 0, 0, 0], ["Cd", "1b", "1/3", "2/3", 0.4919], ["Cd", "3d", 0.5026, 0.4974, 0.9916], ["Cd", "3d", 0.8376, 0.1624, 0.498], ["O", "1a", 0, 0, 0.3512], ["O", "1b", "1/3", "2/3", 0.8873], ["O", "3d", 0.5019, 0.4981, 0.3877], ["O", "3d", 0.8464, 0.1536, 0.8947]], "relaxed_in": "r²SCAN", "starting_structure": "a calculated one, made by putting other elements into a structure from the Materials Project or the Crystallography Open Database and relaxing it with the learned potential PET-OMat"}, "ground_state": {"method": "r²SCAN", "program": "our DFT code", "energy_above_hull_meV_per_atom": 89, "magnetic_order": "none"}, "notes_on_the_results": {"notes": ["Charges from +1 to −1 were calculated, in a supercell of 96 atoms whose images lie 11.2 Å apart. There, at one mean-value k-point, away from Γ, VASP relaxed eleven defect structures with PBEsol, and then, with r²SCAN, the best at each charge that the defect held. A relaxation stops, often at its first step in the second functional, once it is predicted to gain under 4 meV more in the first or 8 meV in the second, and that gain is counted. One that runs out of steps may have up to 50 meV left. The size correction (after Kumagai and Oba) uses a static permittivity of 9.7 to 11.0 by axis, from our DFT code's perturbation theory with r²SCAN. That functional gives this crystal a direct gap of only 0.51 eV, so the permittivity is a rough one, from a coarse k-mesh that avoids the points of high symmetry.", "Aligned by the mean electrostatic potential, HSE06's valence-band top lies 0.67 eV below r²SCAN's, and its conduction-band bottom 0.30 eV above r²SCAN's, whose gap is 0.49 eV with the supercell's settings. Unless it is said below, a deep level stays put while those edges move, so its depth changes by that edge's shift.", "The formation energies and levels are from single points in our DFT code with r²SCAN, at the same k-point, on the structures that VASP relaxed: the perfect cell's and the defect's at charges of +1, 0 and −1. The elements' energies are our DFT code's too, as the chemical potentials are. The structures, the spins, the orbitals that decide which states count and the band masses are VASP's. So are r²SCAN's own gap and band edges above.", "The level (+1/0) is shallow: no deeper state of its electron was found by a search that began in PBEsol, and a hydrogen-like model with a calculated band mass of 0.15 free-electron masses binds it by roughly 0.02 eV.", "At a charge of +1, it has 1 O at 0.99 Å.", "With the Fermi level at the valence-band top, the formation energy is 4.01 eV at a charge of −1. By these runs that charge is never stable, and in a larger cell the defect may not keep it.", "H₂ is taken as no richer than at 1000 K and 1 bar, and all else is at 0 K. Steam and hydrogen's other gaseous compounds are counted only as solids at 0 K, so in a crystal that hydrogen reduces easily the true formation energy is higher. With the Fermi level less than 1.30 eV above the valence-band top its energy is below zero, so it would form until it had pushed the Fermi level back."]}, "run_times": {"this_property": ["Our DFT code, r²SCAN single point (16 atoms, 48 k-points): 10 s on 4 vCPUs (Intel Xeon).", "Our DFT code, HSE06 single point (16 atoms, 80 k-points): 66 s on 16 vCPUs (AMD EPYC).", "Our DFT code, r²SCAN single point with band energies (16 atoms, 96 k-points, bands at 4 k-points): 20 s on 4 vCPUs (AMD EPYC).", "Our DFT code, r²SCAN DFPT permittivity and Born charges with their ground state (16 atoms, 36 k-points): 3.5 min on 16 vCPUs (AMD EPYC).", "Our DFT code, r²SCAN DFPT Γ-point phonons with their ground state (16 atoms, 36 k-points): 27 min on 16 vCPUs (AMD EPYC).", "pydefect, finite-size charge corrections, 11 runs: 3 s each on 4 vCPUs (AMD EPYC), summing to 33 s.", "Our DFT code, r²SCAN single point, 4 runs (1 k-point): from 66 s (96 atoms) to 5.9 min (97 atoms, spin-polarised) on 4 vCPUs (Intel Xeon), summing to 13 min.", "Its runs, timed or not, include those on the perfect crystal, and any on an element, but not those behind its hull of competing phases."]}}